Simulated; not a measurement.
{"title": "F• breaking the last Si–Ge back bond of (*Ge)SiF₃, from the Si side, on Si(100)-(2×1), with one F on each dimer atom (after 2 F₂)", "sort": "a radical's attack on the last back bond", "process": "chemical etching, by neutral molecules or atoms in a vacuum, with no ions, light or solvent", "equation": "(*Ge)SiF₃ + F(g) → *Ge• + SiF₄(g)", "notation": "A star marks an atom that is bound to the rest of the solid, a dot a dangling bond, and (g) one molecule or atom in the gas.", "surface": "Si(100)-(2×1), with one F on each dimer atom. Ge took the place of three of the Si atoms that bind the reacting atom to the solid. The surface had already been through (*Ge)₂(*GeF)SiF + F₂(g) → (*Ge)₂SiF₂ + *GeF₂. Then came (*Ge)₂SiF₂ + F₂(g) → (*Ge)SiF₃ + *GeF. Each earlier step gave the lowest such product that a search found, whatever its barrier.", "molecules": ["F, fluorine atom"], "series": [{"series": "A radical breaks one of a surface atom's bonds (the etchant: F; the surface: Si(100)-(2×1), with one F on each dimer atom; the site: 1; the atom's end groups: F₃; the atom's bonds to the solid: 1; the atom that the radical attacks: the reacting one; the earlier steps: 2 × F₂; the kind of bond: one to the solid)", "what_changes": "the atom's replaced neighbours", "here": "3 Ge, bond to *Ge (a back bond)"}, {"series": "A radical breaks one of a surface atom's bonds (the etchant: F; the surface: Si(100)-(2×1), with one F on each dimer atom; the site: 1; the atom's end groups at first: F; the atom that the radical attacks: the reacting one; the atom's replaced neighbours: 3 Ge; the kind of bond: one to the solid; the earlier steps' gas: F₂)", "what_changes": "the number of earlier steps on that atom, and where an atom has unlike bonds the one that breaks", "here": "2, (*Ge)SiF₃, bond to *Ge (a back bond)"}, {"series": "A radical breaks one of a surface atom's bonds (the etchant: X; the surface: Si(100)-(2×1), with one X on each dimer atom; the site: 1; the bond: to *Ge (a back bond); the atom's end groups: X₃; the atom's bonds to the solid: 1; the atom that the radical attacks: the reacting one; the earlier steps: 2 × X₂; the atom's replaced neighbours: 3 Ge)", "what_changes": "the halogen X", "here": "F"}], "method": {"slab": "The slab was cut from the bulk crystal, with 7 atomic layers and an H-capped back. The lowest 2 layers and their H are held. For this record DFT relaxed all but the 32 held atoms of the slab's 84 (Ge₃Si₅₃H₁₆F₁₂), in a periodic cell of 10.87 by 10.87 Å at 90° (1.18 nm²) that is 25 Å high.", "dft": "Plane-wave PAW DFT, with a cutoff of 570 eV (around which the plane waves fade out), a 2×2 mesh of k-points shifted from Γ by 0.5 and 0.5 of a step, Gaussian smearing of 0.01 eV and a dipole correction. Each gas is one molecule in a box, at the same cutoff. Structures were converged on r²SCAN+rVV10's own forces, to 0.03 eV/Å unless a doubt says otherwise, by our optimiser, in which a learned potential only chooses the next point. Each energy is then a single point with a search for lower electronic states, magnetic ones included. The values in HSE06-D3(BJ), rev-vdW-DF2 and RPBE are such single points on r²SCAN+rVV10's structures, and not those methods' own minima or saddles. RPBE has no dispersion term, so can put a state that dispersion binds, as it does a large adsorbed molecule, far too high.", "search": "Paths were searched with the potential PET-MAD (PET-MAD-S 1.6, learned from r²SCAN without spin), with D3(BJ) added. From 1 choice of reacting atoms it relaxed 80 poses with the bonds half made, tried to climb from 3 of them to saddles, and drove the bonds from 10 other starts, and found 10 paths, repeats included. One of the lowest paths was then tried in DFT. A lower path, or another reaction altogether, may exist. Any barrier between the gas and the path's start wasn't searched for in DFT. Beside those counts, a second search from 23 new starts, with another learned potential, offered DFT no further path. Paths that begin after some other reaction were refused. The lowest product was also sought by a second search, from new starts.", "zero_point_terms": "They are harmonic, from the vibrations of 10 atoms at and around the reacting bonds, with all the others held.", "warnings": "The optimiser's points go through the program's interface for dynamics, which can warn of a trajectory's energy whenever the search jumps to an unrelated structure. A real change of electronic state at a given structure shows against its single point, and is then listed as a doubt."}, "known_errors": ["For five abstractions of H from silanes and germane by H or Br atoms in the gas, whose measured activation energies are 0.03 to 0.22 eV, r²SCAN+rVV10 and HSE06-D3(BJ) gave no barrier, and CCSD(T) on r²SCAN+rVV10's paths was 67% too low, so all missed our mark. The highest step of one atom's removal didn't predict the measured activation energies of eight whole etches of Si and SiO₂, and missed our mark. Three of those, all by halogens or their atoms, had a stage for which no path to a stable product was found, and the other five were off by 0.8 eV on average (about 80%).", "In a random 44 steps with a whole barrier, a harder search from another seed moved that by a mean 0.04 eV (3%), and lowered no highest saddle by over 0.05 eV, but in two it found only a barrier 0.3 or 0.5 eV (5 or 48%) higher. Of eight with a partial or stray path, it lowered one by 1.05 eV (75% of those barriers' mean). Of 11 with no barrier, it gave a saddle in one. ", "Energies are electronic ones, extrapolated to no smearing, with no zero-point, thermal or entropy terms and no spin–orbit coupling. They hold for this slab and coverage, and the slab's size wasn't varied for this case.", "A surface that earlier steps prepared may not be in its lowest form. ", "The earlier steps leave the group in a pit, where its neighbours' new atoms can press on it, and its leaving relieves that strain. "], "doubts": ["Semilocal DFT spreads an unpaired electron too widely, which usually lowers a radical's barriers, and can remove them."], "reacting_bonds": {"mechanism_searched": "The radical binds to the reacting Si atom, and the bond parts. An attack on the bond's other atom is another step.", "site_and_mechanism": "directly", "bonds_to_form": ["Si49–F85"], "bonds_to_break": ["Si49–Ge41"]}, "outcome": "No barrier was found along this path. DFT followed it downhill to the reacted state. It starts 0.17 eV below the reactants apart, with the gas's nearest atom 3.1 Å from one of the surface's. The step's largest rise is from the path's end to the products apart.", "values": [{"quantity": "barrier from the path's start to its end", "definition": "No saddle was found, in r²SCAN+rVV10. The other methods didn't test that.", "eV": {"r²SCAN+rVV10": 0.0}}, {"quantity": "largest rise", "definition": "Each method's own largest rise from one state to a later one, between the reactants and the products, among the states that it calculated. In r²SCAN+rVV10 it's from the path's end to the products apart.", "eV": {"r²SCAN+rVV10": 0.53, "HSE06-D3(BJ)": 0.44, "rev-vdW-DF2": 0.37, "RPBE": 0.0}, "agreement": "The slab's 3 methods with dispersion span 0.16 eV, or 30% of r²SCAN+rVV10's value.", "zero_point_term_to_add_eV": {"r²SCAN+rVV10": -0.02}}, {"quantity": "reaction energy", "definition": "The energy of the products apart less that of the reactants apart. It's negative where the step releases energy. The surface after was relaxed from this path's end, and may not be in its lowest form.", "eV": {"r²SCAN+rVV10": -4.32, "HSE06-D3(BJ)": -4.24, "rev-vdW-DF2": -4.6, "RPBE": -5.19}, "agreement": "The slab's 3 methods with dispersion agree on the sign, and span 0.36 eV, or 8% of r²SCAN+rVV10's value. RPBE, without dispersion, has the same sign as r²SCAN+rVV10.", "zero_point_term_to_add_eV": {"r²SCAN+rVV10": 0.05}}, {"quantity": "reaction energy before anything leaves", "definition": "The energy of the path's end less that of the reactants apart.", "eV": {"r²SCAN+rVV10": -4.85, "HSE06-D3(BJ)": -4.68, "rev-vdW-DF2": -4.97, "RPBE": -4.91}, "agreement": "The slab's 3 methods with dispersion agree on the sign, and span 0.29 eV, or 6% of r²SCAN+rVV10's value. RPBE, without dispersion, has the same sign as r²SCAN+rVV10.", "zero_point_term_to_add_eV": {"r²SCAN+rVV10": 0.07}}, {"quantity": "desorption energy of what leaves", "definition": "The energy of the products apart less that of the path's end. It includes the surface's relaxation afterwards, and no barrier to it was searched for.", "eV": {"r²SCAN+rVV10": 0.53, "HSE06-D3(BJ)": 0.44, "rev-vdW-DF2": 0.37, "RPBE": -0.27}, "agreement": "The slab's 3 methods with dispersion agree on the sign, and span 0.16 eV, or 30% of r²SCAN+rVV10's value. RPBE, without dispersion, has the opposite sign to r²SCAN+rVV10.", "zero_point_term_to_add_eV": {"r²SCAN+rVV10": -0.02}}], "notes": ["A separate search over sites and conformers found no product of this equation alone that lies more than 0.05 eV below this path's."], "states": {"about": "All of these are r²SCAN+rVV10's, unless a key names another method. An atom's number is its place in the cell, and a bonded neighbour is any atom within about 1.3 times the sum of the covalent radii, which at a saddle can be a mere contact. Energies count from the surface before the step, with any arriving gas far away. Bader's charges are left out where their basins were doubtful, and on a slab with covalent bonds between like atoms, where their signs can mislead. Löwdin's are on another scale, and are too positive by the electrons that their orbitals miss, as their mean shows. Atoms' moments are Hirshfeld's. A slab's gap and edges are those of the whole thin slab at its k-points, surface states and underside included, so they aren't the material's own. Those points omit Γ, so they can overstate even the slab's gap, and serve only to compare states. Where a molecule has no bound empty level, its LUMO is a state of its box. The dipole is the whole cell's, and is positive where its positive end is on top.", "in_order": [{"state": "the surface before the step", "is": "a minimum", "lengths_Å": {"Si49–Ge41": 2.37}, "bonded_neighbours_Å": {"Ge41": "Si49 2.37, Si50 2.39, Si34 2.39, Si37 2.40", "Si49": "F73 1.56, F83 1.60, F81 1.60, Ge41 2.37"}, "loewdin_charges_e": {"Ge41": -0.21, "Si49": 1.73, "mean of all atoms": 0.04}, "gap_eV": {"r²SCAN+rVV10": 1.61, "HSE06-D3(BJ)": 2.06}, "band_edges_from_the_vacuum_eV": {"r²SCAN+rVV10": {"highest_filled": -7.04, "lowest_empty": -5.44}, "HSE06-D3(BJ)": {"highest_filled": -7.43, "lowest_empty": -5.37}}, "dipole_e_Å": -1.21}, {"state": "the arriving gas", "is": "an atom of F", "bonded_neighbours_Å": {"F85": "none"}, "loewdin_charges_e": {"F85": 0.0, "mean of all atoms": 0.0}, "moments_muB": {"molecule": 1.0, "F85": 1.0}}, {"state": "the path's start", "is": "no minimum, but the point from which DFT's free relaxation began, as the potential's search placed it", "energy_eV": -0.17, "lengths_Å": {"Si49–F85": 3.49, "Si49–Ge41": 2.38}}, {"state": "the path's end", "is": "a minimum", "energy_eV": -4.85, "lengths_Å": {"Si49–F85": 1.56, "Si49–Ge41": 4.5}, "bonded_neighbours_Å": {"Ge41": "Si50 2.37, Si37 2.37, Si34 2.39", "Si49": "F85 1.56, F73 1.56, F83 1.56, F81 1.57", "F85": "Si49 1.56"}, "loewdin_charges_e": {"Ge41": 0.0, "Si49": 2.14, "F85": -0.46, "mean of all atoms": 0.04}, "moments_muB": {"cell": 1.0, "Ge41": 0.47}, "gap_eV": {"r²SCAN+rVV10": 0.7, "HSE06-D3(BJ)": 1.05}, "dipole_e_Å": -1.06}, {"state": "the surface after the step", "is": "a minimum", "bonded_neighbours_Å": {"Ge41": "Si50 2.37, Si37 2.38, Si34 2.39"}, "loewdin_charges_e": {"Ge41": 0.0, "mean of all atoms": 0.04}, "moments_muB": {"cell": 1.0, "Ge41": 0.48}, "gap_eV": {"r²SCAN+rVV10": 0.7, "HSE06-D3(BJ)": 1.05}, "band_edges_from_the_vacuum_eV": {"r²SCAN+rVV10": {"highest_filled": -6.39, "lowest_empty": -5.69}, "HSE06-D3(BJ)": {"highest_filled": -6.63, "lowest_empty": -5.59}}, "dipole_e_Å": -1.1}, {"state": "the leaving gas", "is": "a molecule of SiF₄", "lengths_Å": {"Si49–F85": 1.56}, "bonded_neighbours_Å": {"Si49": "F83 1.56, F85 1.56, F81 1.56, F73 1.56", "F85": "Si49 1.56"}, "loewdin_charges_e": {"Si49": 2.19, "F85": -0.47, "mean of all atoms": 0.06}, "homo_lumo_gap_eV": {"r²SCAN+rVV10": 10.51, "HSE06-D3(BJ)": 11.53}}]}, "structures": {"about": "Positions in Å of the reacting groups and the atoms that hold them, with the vacuum along +z. The minima and saddles are r²SCAN+rVV10's. The slab is periodic in its plane, so two bonded atoms may be printed a cell apart.", "the path's start": "Si34 2.74 8.23 12.44; Si37 5.34 5.41 12.37; Ge41 4.14 6.88 13.83; Si49 2.79 6.54 15.76; Si50 6.04 7.76 14.98; F73 3.41 5.70 16.91; F81 1.25 6.19 15.52; F83 2.72 8.06 16.22; F85 1.35 6.76 18.94", "the path's end": "Si34 2.71 8.18 12.45; Si37 5.42 5.42 12.29; Ge41 4.17 6.82 13.75; Si49 1.40 5.88 17.18; Si50 5.98 7.67 15.02; F73 2.19 4.58 17.50; F81 0.25 5.54 16.17; F83 2.35 6.96 16.55; F85 0.78 6.44 18.49"}, "run_times": ["r²SCAN+rVV10 relaxation, with the learned potential PET-MAD choosing the steps, 13 runs (80 to 84 atoms): 29 to 825 s each on 16 vCPUs (AMD EPYC, Intel Xeon).", "r²SCAN+rVV10 single point, with a search for lower electronic states, 15 runs (80 to 85 atoms): 50 to 1,143 s each on 16 vCPUs (AMD EPYC, Intel Xeon).", "search for the lowest product with the learned potential PET-MAD and D3(BJ), 3 runs (82 to 85 atoms): 98 to 293 s each on 16 vCPUs (AMD EPYC).", "r²SCAN+rVV10 relaxation of a molecule in the DFT code, with the learned potential PET-MAD choosing the steps, 4 runs (1 to 5 atoms): 16 to 34 s each on 8 vCPUs (AMD EPYC).", "r²SCAN+rVV10 single point of a molecule in the DFT code, with a search for lower electronic states, 4 runs (1 to 5 atoms): 18 to 26 s each on 8 vCPUs (AMD EPYC).", "relaxations with the learned potential PET-MAD and D3(BJ) (84 atoms): 178 s on 8 vCPUs (AMD EPYC).", "search for the step's paths with the learned potential PET-MAD and D3(BJ) (85 atoms): 432 s on 16 vCPUs (AMD EPYC).", "starts for a second search with the learned potential PET-MAD and D3(BJ) (85 atoms): 164 s on 8 vCPUs (AMD EPYC).", "searches for saddles and their ends with a learned potential, and not DFT (85 atoms): 51 s on one shared H100.", "r²SCAN+rVV10 search for saddles and their ends in the DFT code, with the learned potential PET-MAD choosing the steps (85 atoms): 2,235 s on 16 vCPUs (AMD EPYC).", "first guesses at the step's saddles with the learned potential PET-MAD and D3(BJ) (85 atoms): 107 s on 16 vCPUs (Intel Xeon).", "relaxations with a learned potential, and not DFT (80 atoms): 5 s on one shared H100.", "checks of the proposed structures with the learned potential PET-MAD and D3(BJ) (85 atoms): 29 s on 8 vCPUs (Intel Xeon).", "rev-vdW-DF2 single point of a molecule in the DFT code, with a search for lower electronic states, 2 runs (1 to 5 atoms): 17 s each on 8 vCPUs (AMD EPYC).", "RPBE single point of a molecule in the DFT code, with a search for lower electronic states, 2 runs (1 to 5 atoms): 8 to 10 s each on 8 vCPUs (AMD EPYC).", "HSE06-D3(BJ) single point of a molecule in the DFT code, with a search for lower electronic states, 2 runs (1 to 5 atoms): 10 to 16 s each on 8 vCPUs (AMD EPYC).", "rev-vdW-DF2 single point, with a search for lower electronic states (84 atoms): 97 s on 16 vCPUs (AMD EPYC).", "RPBE single point, with a search for lower electronic states (84 atoms): 59 s on 16 vCPUs (AMD EPYC).", "HSE06-D3(BJ) single point, with a search for lower electronic states (84 atoms): 17 s on one H100.", "rev-vdW-DF2 single points on 2 structures in the DFT code, with a search for lower electronic states (85 atoms): 242 s on 16 vCPUs (AMD EPYC).", "RPBE single points on 2 structures in the DFT code, with a search for lower electronic states (85 atoms): 588 s on 16 vCPUs (Intel Xeon).", "HSE06-D3(BJ) single points on 2 structures in the DFT code, with a search for lower electronic states (85 atoms): 51 s on one H200.", "r²SCAN+rVV10 force constants by finite differences in the DFT code, 3 runs (80 to 85 atoms): 423 to 1,766 s each on 16 vCPUs (AMD EPYC, Intel Xeon).", "r²SCAN+rVV10 force constants by finite differences in the DFT code, 2 runs (1 to 5 atoms): 24 to 86 s each on 8 vCPUs (AMD EPYC)."]}